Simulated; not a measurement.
{"material": "amorphous SiO₂/largely crystalline HfO₂ with an oxide layer of 50% Rb and 50% Sr, at 10.9×10¹⁴ cations/cm²", "family": "thinner and thicker dipole layers between amorphous silica and largely crystalline hafnia", "design": {"dopant": "Rb", "codopant": "Sr", "share": 50, "cations": 12}, "added_cations_1e14_per_cm2": {"Rb": 5.44, "Sr": 5.44}, "method": "Learned potentials made this structure. NEP89 quenched the two films, and PET-MAD relaxed them, and then, with every mass set to 25 u, melted the middle of the stack at 5000 K, held it at 3200 K for 4.5 ps, cooled it to 1400 K in 9 ps and then to 100 K, and relaxed it. r²SCAN at 500 eV (PAW, Γ point, dipole correction) then relaxed it for up to 12 steps, towards 0.12 eV/Å. Atoms tagged 0 stayed where the potentials put them, and those tagged 2 moved as one body. The undoped stacks' and crystalline oxides' values were calculated beforehand in the DFT code, with the same PAW files. A threshold shift is the vacuum step of a blank, which is the same stack with a layer of HfO₂, less this stack's. The blank's layer has as many cations as this one. What HSE06 adds to the blank is taken from a blank with eight. No cell was tested for whether bonds still join the silica to the hafnia.", "check_against_measurements": "At this dose the method failed its check. With La, Al and Y, mean shifts from the blank were 0.37 V off, where predicting no shift gives 0.29, though the three came out in the measured order. From the stack with no layer, which wasn't the check's zero, they were 0.20 V off. The measured values were interpolated or scaled from other doses, and the other elements and quantities are unchecked at this one. No measured shift was compared for Rb. Measured with Sr alone, in other stacks: the most negative of five caps of unknown dose (Kirsch et al., Applied Physics Letters, 2008), whose shifts were 0.25 to 0.6 V in size (Sivasubramani et al., VLSI Symposium 2007).", "limits": "There is no silicon channel, gate metal or fixed charge, and the layer was put at the interface by hand. The potentials have no explicit long-range electrostatics. PET-MAD's energies favour large dipoles more than r²SCAN's do, so it probably exaggerates differences between layers. The slab's free faces can set its gap. The melt's height is fixed by an assumed volume for each oxide, which the added thickness mostly repeats.", "note": "This is one small glass. Its step scatters from glass to glass by 0.6 to 1.2 V, depending on the layer, so only the mean of many is a prediction. A state's shares are as the DFT code divides it among the atoms, and another division would give other shares.", "zero_of_the_shifts": "The blank only adds HfO₂ to HfO₂, which should shift nothing, yet its vacuum step lies 0.41 ± 0.05 V from that of the stack with no layer, for an unknown cause. So the zero of these shifts is unsure by about that much, and those from the blank were mostly more negative than the measured ones.", "threshold_shift_of_all_cells_V": {"mean": -2.36, "standard_error": 0.113, "cells": 120, "mean_from_the_stack_with_no_layer": -1.944}, "r2SCAN": {"vacuum_step_hafnia_less_silica_eV": 0.582, "slab_gap_eV": 2.36, "highest_filled_state_shares": {"O": 0.9, "Si": 0.0, "Hf": 0.0, "Rb": 0.06, "Sr": 0.04}, "lowest_empty_state_shares": {"O": 0.66, "Si": 0.18, "Hf": 0.0, "Rb": 0.08, "Sr": 0.08}, "threshold_shift_V": -0.675, "largest_force_left_eV_per_angstrom": 0.112, "dopants": {"Rb": {"effective_coordination_number": 4.63, "oxygen_bond_angstrom": 2.879, "share_of_its_oxygens_on_Si": 0.48, "share_of_its_oxygens_on_Hf": 0.43}, "Sr": {"effective_coordination_number": 4.78, "oxygen_bond_angstrom": 2.478, "share_of_its_oxygens_on_Si": 0.39, "share_of_its_oxygens_on_Hf": 0.52}}, "Si_O_Si_bridges": 45, "oxygens_on_one_Si": 6, "O_O_bonds": 0}, "HSE06_on_that_structure": {"vacuum_step_hafnia_less_silica_eV": 0.474, "slab_gap_eV": 3.248}, "structure_from_the_learned_potentials": {"cell_angstrom": [10.5, 10.5, 31.0], "elements": "O O O O Si O O Si O O O Si O O Si O O Si O O O O O O O O O O Si O Si O Si O O Si O Si O O O O Si O Si O O Si O O Si Si Si O O Si O O O O O Si Si O Si Si O Si Si Si O O O O O O O O O O O Hf Hf O Hf Hf O O O O O O O O O O O O O Hf O Hf O Hf O O O Hf O O O O Hf O O O O O Hf O Hf O Hf Hf Hf Hf Hf Hf Hf Hf O O O Hf Hf O O Hf O O O Hf O Hf O O Rb O O Rb O Sr Rb O Rb O Sr Sr Sr O O Rb Sr Rb Sr", "tags": "101111010100111100110011010010011000100010010101010101110000000101001001112111112221212111222121222222121211122211112212112111112122122222221112111111111111111111111", "positions_angstrom": [[1.142, 1.59, 10.352], [8.316, 8.392, 5.616], [1.591, 4.692, 10.996], [0.838, 0.186, 12.927], [2.125, 0.345, 14.02], [10.042, 5.372, 12.391], [6.318, 6.711, 5.437], [4.258, 1.75, 12.187], [1.421, 1.264, 5.691], [6.364, 0.158, 10.447], [6.534, 1.057, 6.116], [5.37, 5.598, 6.129], [4.008, 9.329, 10.314], [3.952, 5.558, 10.111], [8.8, 9.376, 11.482], [0.152, 2.71, 12.331], [9.181, 1.003, 5.757], [1.27, 0.757, 8.988], [7.496, 6.138, 12.343], [7.47, 2.145, 11.897], [0.269, 9.429, 5.892], [5.67, 9.144, 5.924], [9.481, 8.005, 12.133], [3.186, 7.62, 8.605], [2.613, 5.385, 7.732], [4.588, 3.282, 12.378], [7.86, 4.992, 8.293], [8.038, 2.604, 7.474], [2.73, 5.87, 11.259], [3.978, 0.631, 5.892], [2.709, 4.539, 6.348], [9.068, 6.259, 10.138], [2.658, 8.557, 9.8], [3.137, 3.019, 6.645], [5.168, 0.045, 8.189], [8.206, 8.943, 8.516], [1.491, 9.659, 9.525], [0.126, 0.5, 6.275], [1.202, 4.577, 5.756], [2.591, 0.856, 8.061], [2.805, 9.4, 14.177], [9.595, 8.329, 7.938], [6.825, 8.054, 6.199], [3.11, 6.016, 12.777], [2.78, 1.459, 6.56], [2.956, 1.43, 13.101], [8.992, 4.563, 5.954], [8.92, 6.455, 11.753], [10.44, 6.802, 5.963], [4.13, 1.389, 10.55], [10.389, 5.257, 6.436], [0.332, 1.174, 11.733], [3.793, 6.082, 8.573], [9.672, 0.196, 11.128], [9.628, 3.804, 10.224], [6.798, 0.73, 11.936], [3.939, 5.173, 5.46], [8.042, 10.459, 7.951], [7.034, 8.044, 7.828], [0.086, 0.824, 7.887], [4.993, 6.322, 7.53], [9.786, 8.22, 6.322], [7.77, 4.099, 6.944], [8.184, 8.828, 10.105], [9.235, 4.966, 9.163], [4.885, 0.119, 9.805], [6.305, 4.276, 6.285], [5.329, 0.082, 6.566], [0.152, 4.114, 11.487], [7.97, 1.132, 6.839], [10.423, 5.112, 8.071], [2.125, 7.405, 10.872], [9.852, 3.559, 21.858], [2.21, 1.787, 19.975], [5.757, 7.08, 25.508], [10.15, 7.038, 21.864], [1.898, 3.528, 21.601], [4.942, 3.559, 21.864], [1.836, 0.062, 21.755], [4.63, 8.905, 19.956], [8.52, 1.828, 23.746], [1.8, 8.825, 25.135], [4.386, 0.076, 24.035], [4.672, 0.008, 21.932], [9.634, 3.578, 24.035], [5.821, 5.422, 21.497], [5.798, 5.323, 23.552], [7.504, 4.932, 20.681], [7.916, 0.103, 18.039], [7.22, 7.13, 22.042], [8.199, 7.074, 25.561], [2.948, 0.076, 25.559], [3.271, 5.326, 23.747], [2.959, 3.539, 18.113], [0.507, 7.078, 25.507], [9.725, 0.261, 21.898], [5.757, 3.576, 25.51], [0.55, 8.824, 23.55], [2.948, 3.576, 25.563], [1.799, 5.326, 25.135], [8.199, 0.075, 25.559], [7.052, 8.825, 25.136], [4.548, 7.051, 21.836], [1.8, 1.824, 25.135], [2.159, 5.576, 20.184], [0.548, 5.326, 23.549], [9.132, 8.722, 20.142], [0.431, 9.102, 21.241], [4.72, 5.217, 19.814], [3.271, 1.827, 23.746], [8.522, 8.825, 23.746], [8.519, 5.327, 23.745], [8.474, 6.885, 20.494], [0.321, 10.418, 19.6], [10.018, 2.234, 19.505], [9.863, 5.421, 19.785], [8.198, 3.577, 25.562], [5.798, 1.818, 23.553], [3.517, 7.073, 19.836], [0.547, 1.817, 23.551], [3.321, 3.548, 20.022], [7.067, 10.323, 20.976], [7.05, 1.824, 25.137], [5.991, 8.709, 21.433], [3.22, 10.467, 20.174], [0.622, 5.128, 21.441], [0.7, 1.772, 21.329], [8.636, 3.708, 19.548], [4.385, 3.577, 24.039], [5.951, 1.609, 21.408], [2.948, 7.076, 25.56], [5.799, 8.824, 23.552], [2.07, 8.418, 20.259], [9.636, 0.077, 24.034], [7.051, 5.326, 25.137], [3.271, 8.826, 23.746], [0.507, 3.578, 25.505], [4.386, 7.078, 24.036], [5.758, 0.077, 25.508], [0.507, 0.076, 25.507], [7.482, 2.164, 20.215], [8.774, 0.332, 19.754], [4.65, 1.743, 19.955], [9.636, 7.077, 24.034], [7.871, 4.15, 17.824], [3.716, 7.134, 17.903], [5.409, 8.109, 13.552], [1.652, 0.945, 15.419], [7.684, 9.929, 12.532], [8.64, 5.829, 15.295], [6.64, 7.55, 16.268], [1.428, 1.579, 17.787], [2.849, 3.861, 14.468], [3.178, 10.409, 18.181], [1.105, 5.544, 17.578], [5.395, 0.701, 12.788], [2.383, 8.776, 16.607], [1.276, 7.705, 13.394], [6.411, 4.171, 11.319], [6.723, 7.418, 19.574], [0.61, 7.493, 15.594], [8.955, 9.424, 15.71], [5.989, 9.095, 17.908], [5.872, 2.105, 17.596], [5.973, 5.836, 17.727]]}, "structure_after_r2SCAN": {"cell_angstrom": [10.5, 10.5, 31.0], "elements": "O O O O Si O O Si O O O Si O O Si O O Si O O O O O O O O O O Si O Si O Si O O Si O Si O O O O Si O Si O O Si O O Si Si Si O O Si O O O O O Si Si O Si Si O Si Si Si O O O O O O O O O O O Hf Hf O Hf Hf O O O O O O O O O O O O O Hf O Hf O Hf O O O Hf O O O O Hf O O O O O Hf O Hf O Hf Hf Hf Hf Hf Hf Hf Hf O O O Hf Hf O O Hf O O O Hf O Hf O O Rb O O Rb O Sr Rb O Rb O Sr Sr Sr O O Rb Sr Rb Sr", "tags": "101111010100111100110011010010011000100010010101010101110000000101001001112111112221212111222121222222121211122211112212112111112122122222221112111111111111111111111", "positions_angstrom": [[1.146, 1.656, 10.294], [8.316, 8.392, 5.616], [1.576, 4.725, 11.005], [0.94, 0.223, 12.766], [2.111, 0.592, 13.943], [9.999, 5.419, 12.356], [6.318, 6.711, 5.437], [4.269, 1.913, 12.107], [1.421, 1.264, 5.691], [6.342, 0.2, 10.43], [6.534, 1.057, 6.116], [5.37, 5.598, 6.129], [3.973, 9.381, 10.303], [3.931, 5.584, 10.113], [8.8, 9.445, 11.454], [0.122, 2.741, 12.296], [9.181, 1.003, 5.757], [1.27, 0.757, 8.988], [7.483, 6.273, 12.227], [7.489, 2.251, 11.764], [0.269, 9.429, 5.892], [5.67, 9.144, 5.924], [9.508, 8.082, 12.077], [3.206, 7.636, 8.585], [2.613, 5.385, 7.732], [4.626, 3.444, 12.237], [7.86, 4.992, 8.293], [8.038, 2.604, 7.474], [2.708, 5.908, 11.273], [3.978, 0.631, 5.892], [2.709, 4.539, 6.348], [9.111, 6.297, 10.085], [2.651, 8.569, 9.775], [3.137, 3.019, 6.645], [5.168, 0.045, 8.189], [8.206, 8.943, 8.516], [1.477, 9.666, 9.502], [0.126, 0.5, 6.275], [1.202, 4.577, 5.756], [2.591, 0.856, 8.061], [2.854, 9.724, 14.275], [9.595, 8.329, 7.938], [6.825, 8.054, 6.199], [3.098, 6.106, 12.778], [2.78, 1.459, 6.56], [2.961, 1.657, 13.013], [8.992, 4.563, 5.954], [8.937, 6.542, 11.698], [10.44, 6.802, 5.963], [4.131, 1.465, 10.489], [10.389, 5.257, 6.436], [0.33, 1.232, 11.665], [3.793, 6.082, 8.573], [9.68, 0.246, 11.049], [9.616, 3.819, 10.221], [6.808, 0.845, 11.877], [3.939, 5.173, 5.46], [8.042, 10.459, 7.951], [7.034, 8.044, 7.828], [0.086, 0.824, 7.887], [4.993, 6.322, 7.53], [9.786, 8.22, 6.322], [7.77, 4.099, 6.944], [8.157, 8.86, 10.098], [9.235, 4.966, 9.163], [4.864, 0.161, 9.799], [6.305, 4.276, 6.285], [5.329, 0.082, 6.566], [0.129, 4.16, 11.494], [7.97, 1.132, 6.839], [10.423, 5.112, 8.071], [2.105, 7.426, 10.831], [9.834, 4.245, 21.313], [2.164, 2.488, 19.484], [5.765, 7.752, 24.977], [10.153, 7.713, 21.306], [1.9, 4.218, 21.136], [4.93, 4.23, 21.336], [1.794, 0.679, 21.092], [4.582, 9.574, 19.479], [8.527, 2.5, 23.215], [1.807, 9.497, 24.604], [4.394, 0.748, 23.504], [4.665, 0.708, 21.406], [9.641, 4.25, 23.504], [5.82, 6.094, 20.984], [5.805, 5.995, 23.021], [7.436, 5.61, 20.018], [7.692, 0.704, 17.575], [7.222, 7.756, 21.538], [8.206, 7.746, 25.03], [2.955, 0.748, 25.028], [3.278, 5.999, 23.216], [3.036, 4.174, 17.595], [0.514, 7.75, 24.976], [9.759, 0.939, 21.283], [5.765, 4.248, 24.979], [0.557, 9.496, 23.018], [2.955, 4.248, 25.031], [1.806, 5.998, 24.603], [8.206, 0.747, 25.028], [7.059, 9.497, 24.605], [4.546, 7.718, 21.319], [1.807, 2.496, 24.604], [2.156, 6.2, 19.659], [0.555, 5.999, 23.017], [9.004, 9.382, 19.68], [0.393, 9.747, 20.581], [4.685, 5.882, 19.323], [3.278, 2.499, 23.215], [8.529, 9.497, 23.214], [8.526, 5.999, 23.214], [8.445, 7.522, 19.984], [0.201, 10.834, 18.728], [10.011, 2.797, 19.043], [9.862, 6.06, 19.261], [8.206, 4.25, 25.031], [5.805, 2.49, 23.022], [3.514, 7.728, 19.358], [0.555, 2.489, 23.02], [3.32, 4.227, 19.537], [7.058, 11.018, 20.534], [7.058, 2.496, 24.606], [6.013, 9.367, 20.894], [3.302, 11.233, 19.672], [0.621, 5.817, 20.92], [0.69, 2.493, 20.871], [8.659, 4.325, 19.046], [4.392, 4.249, 23.508], [5.96, 2.286, 20.908], [2.955, 7.748, 25.029], [5.806, 9.496, 23.021], [1.972, 8.995, 19.566], [9.644, 0.749, 23.502], [7.058, 5.998, 24.606], [3.278, 9.498, 23.214], [0.515, 4.25, 24.973], [4.393, 7.75, 23.505], [5.765, 0.749, 24.977], [0.514, 0.748, 24.976], [7.46, 2.826, 19.691], [8.697, 0.95, 19.198], [4.642, 2.432, 19.452], [9.643, 7.749, 23.502], [7.942, 4.704, 17.297], [3.709, 7.824, 17.436], [5.319, 8.298, 13.445], [1.403, 1.315, 15.158], [7.699, 10.057, 12.484], [8.648, 6.339, 15.081], [6.625, 8.059, 15.826], [1.336, 2.222, 17.361], [3.092, 4.031, 14.566], [3.258, 11.14, 17.691], [1.1, 6.036, 17.117], [5.414, 0.889, 12.741], [1.821, 9.401, 16.828], [1.398, 8.024, 13.395], [6.46, 4.315, 11.228], [6.649, 8.1, 19.113], [0.412, 7.978, 15.395], [8.861, 9.907, 15.46], [5.678, 9.677, 17.282], [5.881, 2.705, 17.078], [6.008, 6.405, 17.331]]}, "run_times": ["melt and quench of 2 cells with the learned potential PET-MAD, 64 runs (165 atoms): 2,137 to 5,387 s each on 4 vCPUs (AMD EPYC, Intel Xeon).", "r²SCAN relaxation, 121 runs (165 atoms): 129 to 1,321 s each on 16 vCPUs (AMD EPYC, Intel Xeon).", "HSE06 single point, 4 runs (165 atoms): 450 to 978 s each on 16 vCPUs (AMD EPYC, Intel Xeon)."]}